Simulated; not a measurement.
{"formula": "CdSiAsP", "space_group": "I2_12_12_1", "property": "self-trapping of a carrier as a small polaron", "of": {"carrier": "electron"}, "method": {"name": "r²SCAN supercell at one k-point, searched from several distortions in PBEsol, with the carrier's self-interaction avoided by taking its energy from an orbital of the distorted, neutral cell and its forces from a run with a twentieth of it", "program": "VASP 6.6.1, with our DFT code for the permittivities", "known_error": "In 34 cases in oxides and halides, of which only three were free holes, it agreed with measurement on whether a carrier traps itself."}, "notes": ["A starting distortion around a single atom was calculated for Si and Cd, and for no other element.", "The remaining notes are on the crystal's structure and ground state.", "The gap in r²SCAN is typically 20 to 30% too narrow, by our tests."], "values": {"trapping_energy_eV": 0.0}, "structure": {"cell": {"a": 5.766, "b": 5.846, "c": 10.705}, "sites": [["Cd", "4c", 0, 0.25, 0.1173], ["Si", "4c", 0, 0.25, 0.6208], ["As", "4a", 0.2884, 0, 0.25], ["P", "4b", 0.25, 0.5485, 0]], "relaxed_in": "r²SCAN", "starting_structure": "a calculated one, made by putting other elements into a structure from the Materials Project or the Crystallography Open Database and relaxing it with the learned potential PET-OMat"}, "ground_state": {"method": "r²SCAN", "program": "our DFT code", "energy_above_hull_meV_per_atom": 6, "magnetic_order": "none"}, "notes_on_the_results": {"notes": ["The supercell has 48 atoms, and its images lie 10.7 Å apart. In that cell, at one mean-value k-point, away from Γ, VASP relaxed three starting distortions with PBEsol, in which none bound the electron, and then the likeliest of them with r²SCAN. In r²SCAN, at that k-point, the undistorted cell's lowest empty orbital is 37% on Si, 27% on As, 20% on P and 16% on Cd, counting only what lies within spheres about the atoms, which would miss much of it if it is s-like.", "No self-trapped electron was found. From the likeliest starting structure it spread too far to count as localised in both functionals, even when the forces that it exerts on the atoms were artificially increased. So the trapping energy is given as 0. A large polaron, wider than the cell, isn't ruled out."]}, "run_times": {"this_property": ["Our DFT code, r²SCAN single point (8 atoms, 72 k-points): 8 s on 4 vCPUs (AMD EPYC).", "Our DFT code, r²SCAN DFPT Γ-point phonons, permittivity and Born charges with their ground state (8 atoms, 128 k-points, further k-points of its own for the field's response): 43 s on 16 vCPUs (AMD EPYC)."]}}